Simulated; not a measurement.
{"formula": "Fe2IrPt6", "space_group": "Fmmm", "property": "relaxed structure and formation energy", "method": {"name": "r²SCAN", "program": "our DFT code", "known_error": "On magnetic metals in our tests, it missed measured formation enthalpies by 0.08 eV per atom and volumes by 2% on average. Its competing phases and elements may have used any of our builds. Put on one zero, their energies agreed within 0.13 meV per atom in nine of ten, but about one magnetic run in fifty ended in another state."}, "notes": ["A learned potential took the relaxation's first steps, and DFT finished it. No distortion of lower symmetry was looked for, except any that an order of spins or orbitals brings, so the crystal may be unstable against one.", "The values with spin–orbit coupling rest on a further run, with no atom moved and the spins started along c. All the others leave it out. In our tests on six compounds, our DFT code and VASP differed by 0.01 eV per atom on average in the coupling's effect on the formation energy.", "The hull is built from a list of measured and predicted phases of these elements, in the same method. Most of those were relaxed by a learned potential and then loosely by DFT, which in a few left the potential's cell as it was.", "In our tests the cohesive energies of 22 transition metals missed by 0.4 eV per atom on average, and a compound carries its elements' errors in proportion.", "The states at the Fermi level are averaged over about 0.1 eV.", "A label such as Pt1 counts that element's sites, in the structure's order.", "The formation energy is relative to ferromagnetic bcc Fe, fcc Ir and fcc Pt.", "Our list of phases has no other structure of this formula, so none was compared.", "r²SCAN puts the magnetic metals Cr, Fe and Co too low in energy beside many of their compounds, so one that has been made can seem unstable, most of all where that element is among its competing phases. In our tests, the formation energies of CoSb, Co₂P, Zr₂Co, HfCo₂, FeGe, FeSi and Cr₃Si lay about 0.1 to 0.2 eV per atom above measured ones, but those of Pt's alloys with Cr or Fe (CrPt₃, FePt, FePt₃ and Fe₃Pt) lay about as far below.", "r²SCAN can give a metal moments that are too large, or that the real one lacks, and can choose the wrong order."], "values": {"formation_energy_eV_per_atom": -0.225, "energy_above_hull_meV_per_atom": 40, "cohesive_energy_eV_per_atom": 5.84, "band_gap_eV": 0.0, "states_at_fermi_level_per_eV_per_atom": 0.67, "unenhanced_sommerfeld_coefficient_mJ_per_K2_per_mol_of_atoms": 1.57, "density_g_per_cm3": 18.61, "volume_Å3_per_atom": 14.62, "magnetic_order": "antiferromagnetic", "kind_of_order_is_decided_in_this_method": true, "net_moment_μB_per_formula_unit": 0.0, "formation_energy_with_spin_orbit_eV_per_atom": -0.21, "band_gap_with_spin_orbit_eV": 0.0, "states_at_fermi_level_with_spin_orbit_per_eV_per_atom": 0.66, "dimensions_of_bonding": 3, "is_polar": false, "nearest_neighbours_Å": {"Fe–Pt": 2.65, "Fe–Ir": 2.67}, "neighbours": {"Fe": "8 Pt (2 at 2.65, 4 at 2.67 and 2 at 2.72 Å), 2 Ir at 2.67 Å and 2 Fe at 2.89 Å [cuboctahedron]", "Ir": "4 Fe at 2.67 Å and 8 Pt (4 at 2.69 and 4 at 2.72 Å) [cuboctahedron]", "Pt1": "2 Fe at 2.65 Å, 2 Ir at 2.72 Å and 8 Pt (4 at 2.77, 2 at 2.79 and 2 at 2.87 Å) [cuboctahedron]", "Pt2": "3 Fe (2 at 2.67 and 1 at 2.72 Å), 1 Ir at 2.69 Å and 8 Pt at 2.70 to 2.90 Å [cuboctahedron]"}, "shortest_distances_of_other_pairs_Å": {"Ir–Ir": 3.88}, "lowest_mixture_of_other_formulas": [{"formula": "FePt3", "space_group": "Pm-3m", "share_of_atoms": 0.889, "formation_energy_eV_per_atom": -0.297, "structure_is_from": "the Materials Project"}, {"formula": "Ir", "share_of_atoms": 0.111}], "energy_above_that_mixture_meV_per_atom": 40}, "structure": {"cell": {"a": 3.876, "b": 11.634, "c": 11.666}, "sites": [["Fe", "8i", 0, 0, 0.342], ["Ir", "4a", 0, 0, 0], ["Pt", "8h", 0, 0.3362, 0], ["Pt", "16m", 0, 0.1572, 0.1696]], "relaxed_in": "r²SCAN", "before_relaxation": {"source": "a calculated one from the Alexandria database", "space_group": "Fmmm", "cell": {"a": 3.911, "b": 11.682, "c": 11.741}, "sites": [["Fe", "8i", 0, 0, 0.3372], ["Ir", "4a", 0, 0, 0], ["Pt", "8h", 0, 0.3381, 0], ["Pt", "16m", 0, 0.1579, 0.1692]]}}, "run_times": {"relaxation_and_ground_state": ["The learned potential PET-OMat, first guess at the structure, which DFT may not use (9 atoms): 14 s on 4 vCPUs (AMD EPYC).", "Our DFT code, r²SCAN single point, 7 runs (9 atoms): from 10 s (81 k-points, spin-polarised) to 25 s (375 k-points, spin-polarised, light settings) on 4 vCPUs (AMD EPYC), summing to 2.1 min.", "Our DFT code, r²SCAN single point, 10 runs (spin-polarised): from 8 s (18 atoms, 160 k-points, light settings) to 35 s (18 atoms, 324 k-points) on 16 vCPUs (AMD EPYC), summing to 3.0 min.", "Our DFT code, r²SCAN relaxation, 5 runs (spin-polarised): from 20 s (9 atoms, 375 k-points, 6 steps) to 42 s (18 atoms, 324 k-points, 4 steps) on 16 vCPUs (AMD EPYC), summing to 2.3 min.", "Our DFT code, r²SCAN single point with band energies (18 atoms, 324 k-points, bands at 147 k-points, spin-polarised): 61 s on 16 vCPUs (AMD EPYC).", "Our DFT code, r²SCAN single point with density of states (18 atoms, 96 k-points, 768-point k-mesh for the density of states, spin-polarised): 26 s on 16 vCPUs (AMD EPYC).", "Our DFT code, r²SCAN+SOC single point with density of states (18 atoms, 96 k-points, 768-point k-mesh for the density of states): 2.3 min on 16 vCPUs (AMD EPYC).", "Together these used 2.6 vCPU-hours."]}}